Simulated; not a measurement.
{"film": "amorphous In–Sn–Zn oxide (In:Sn:Zn = 3:1:2)", "defect": "one added H", "series": "Added H atoms in amorphous In–Sn–Zn oxide (In:Sn:Zn = 3:1:2), from site to site", "method": "Plane-wave PAW DFT in our DFT code, at the one k-point (¼, ¼, ¼) and at the film's own fixed lattice. r²SCAN found the structures, with the middle of a smooth cutoff at 330 eV in the searches and then at 540 eV. HSE06, DD-PBE0 and HISS are single points at those structures, at 510 eV. DD-PBE0 has 1/ε∞ = 0.251 of exact exchange, by the film's calculated ε∞, and HISS is a double range-separated hybrid. An even number of electrons was relaxed without spin, and then tested for a lower magnetic state in r²SCAN, but in the hybrids only at saddles with a narrow gap. \"HSE06, relaxed\" is no single point, but has each structure converged again in HSE06. At each charge DFT relaxed starting structures about the site, and for a full shell that stayed there a learned potential proposed more. The lowest form at the site was taken, which needn't be the lowest in the cell. Where hops were searched, it then settled, step by step, into any lower minimum that it reaches with its electrons kept, either over less than 0.2 eV or, if that minimum is no hop away, by a way no higher than its lowest hop. Values are for the settled form unless they say otherwise. H was searched throughout one sphere, of radius 3.5 Å about an O, so its forms lie at different places. At +1 it's a hydroxyl. At −1 it was searched as H⁻ on metal, and separately as a hydroxyl beside two electrons that metals trap within 4.2 Å of the H, and a level takes the lower of those in each method unless it says otherwise. That second search mostly began by drawing two metals together as the O between them made way, or by making room for a lone pair on any Sn, Sb or Ge. It had no learned potential, hops or settling, so how fast its form arises is unknown, and charge 0 wasn't started from it. A formation energy has the Fermi level at the conduction edge, counts O from ½O₂ and H from ½H₂ at rest, and has Kumagai and Oba's correction for a charge's images. A level (q/q′) is the Fermi level at which those charges tie. Levels are counted from the same method's conduction edge in the perfect cell, with its atoms at rest, so a negative one is in the gap and a positive one in the band. That edge is at Γ, from a 2×2×2 mesh. Electrons that spread over more than a quarter of the atoms are the band's, and give no value. Atoms' shares and charges, lengths and harmonic wavenumbers are r²SCAN's. A free energy adds the ideal gas and three modes for each atom that comes or goes, and no other change in the film's vibrations or edges. To see whether the glass itself had relaxed, each full shell's form was undone, with any missing O put back in the best of up to 25 holes. A form one hop away wasn't, and may include such a gain. It's the end of one of the lowest few hops, and others may end lower. A metal counts as bonded to O and to H within 2.65 and 2.45 Å for In, 2.6 and 2.35 Å for Sn and 2.5 and 2.25 Å for Zn. A bond to O is broken or made if it passes that by 0.15 Å on both sides. Coordinates are in Å from the O, the vacant site, the H or the middle of two H.", "film's_making": "The film is modelled by 6 cubic and periodic cells of 145 atoms, with no surface and no hydrogen of their own. They're fully oxidised (In at +3, Sn at +4, Zn at +2), so no cation dopes them, and they have no carriers. A learned potential cooled each from a melt, at 30 K/ps from 1,900 to 700 K, at no pressure. Its cations began mixed at random, and cells so small can't show whether they would separate. r²SCAN relaxed the cells to zero pressure, though a cube keeps a shear stress, mostly of 1 to 2 GPa, and aged them: it put a vacancy (neutral, and +2) or a proton at each O, or a hydride beside each metal atom, relaxed, undid that and relaxed again, and kept forms that were over 0.04 eV lower with no O–O or metal–metal bond. A wider search can still find lower ones. A sputtered or ALD film isn't made so, and its structure may differ.", "known_errors": "A random sample of defects was repeated, across some tens of amorphous oxides of In or Sn with various other cations. At the same structures, 34 r²SCAN levels differed in VASP by 0.03 eV, and 70 formation energies by 0.05 (root mean squares; 2 and 4% of the gap). From each method's conduction edge, 136 levels lay on average 0.53 eV higher in r²SCAN than in the RPA with G₀W₀'s edge, and 0.38 higher in HSE06 (20 and 14% of G₀W₀'s gap). DD-PBE0's and HISS's differed from the RPA's by 2 and 4% of it (root mean squares), though their gaps are 19 and 23% wider. None of those was a one-electron level, or that of a hydroxyl's own search. At 16 sites in ten oxides with other cations than In, Ga and Zn, about 50% more starts were added to r²SCAN's search for a hydroxyl at −1. Fourteen kept their energy within 0.05 eV. One came out 0.09 eV higher, and one 0.74 lower, which lowers its level by about a third of r²SCAN's gap. The following tests are of the same methods in amorphous In–Ga–Zn oxides. At 34 sites r²SCAN's search was repeated with twice the effort and another seed. Of their 60 forms, 49 kept their energy within 0.05 eV. Seven came out lower, by up to 0.4 eV (about 30% of r²SCAN's gap), and four higher, by up to 0.75. Forms in five compositions were relaxed again in cells eight times as large, in r²SCAN at the lower cutoff and with no new search. Some bare vacancies then gave their electrons to the band, and fell by 0.4 to 1.5 eV (30% of r²SCAN's gap or more), so the small cell can hold forms that a film wouldn't. They were all three neutral ones whose filled level lay within 0.3 eV of the conduction edge, three of 13 from there to 0.7, and seven of nine at +1 within 0.6, but none of 13 deeper forms. With electrons kept at the defect, 39 levels moved by 0.05 eV (root mean square; 4% of that gap), and 81 formation energies by 0.06, but 20 others, in which more than five atoms move over 0.5 Å, by 0.18 (15%). Those tests were made before the hydroxyl was searched at −1. With about twice the starts its energy stayed within 0.05 eV at 17 of 24 sites, fell at six, by up to 0.3 eV (about 25% of r²SCAN's gap), and rose at one, by 0.4. A site then also starts from the whole cell's other minima, which lowered about one in eight, by a median of 0.3 eV and up to 1.2. Others may be missed by as much. In cells eight times as large, 20 forms with two electrons trapped beside one H were relaxed again too. Five of the nine whose filled level lay over r²SCAN's conduction edge or within 0.3 eV of it gave them to the band, but none of 11 deeper ones. With their electrons kept, their levels moved by 0.05 eV (root mean square; 3% of r²SCAN's gap). With the hydroxyl, 13 r²SCAN levels differed in VASP by 0.02 eV (2% of the gap), and 11 lay on average 0.57 eV over the RPA's, HSE06's 0.36 over, DD-PBE0's 0.04 under and HISS's 0.06 over (19, 12, 1 and 2% of G₀W₀'s gap). The correction for images puts its whole charge at the H, which by a model of two point charges lowers its level by about 0.02 eV.", "lab_check": "Nothing that this method gives for defects in this film has been checked against measurements. Against six measured amorphous oxides with Sn or Mg, HSE06's gaps were on average 31% too narrow, and HISS's and DD-PBE0's 12 and 15% off (root mean squares). What follows is of the same method in oxides of In, Ga and Zn alone. We found no measured thermodynamic level or formation energy of this defect in an amorphous film, so those and their trends with composition are unchecked. r²SCAN and HSE06 make H a shallow donor in crystalline ZnO, In₂O₃ and β-Ga₂O₃, as H or muonium is observed to be, while DD-PBE0 and HISS put its (+1/−1) level 0.3 eV under β-Ga₂O₃'s conduction edge. In dense amorphous InGaZnO₄ each method makes the lowest H⁺ stabler than the lowest H⁻ up to the conduction edge, in all eight cells, and in HSE06 no neutral atom was stable at any of 58 sites, as measured carriers and muons imply. A hydroxyl beside two trapped electrons, which was searched after that check, is stabler than the cell's lowest H⁺ at the edge in one of them in DD-PBE0 and HISS, and in none in r²SCAN or HSE06. With no bar set, H⁻'s filled level there (at the 50 or so sites where it stood out from the valence band) was on average 27% shallower in HSE06 than a measured state that grows with H but may be OH's, and 3 to 6% deeper in HISS and DD-PBE0. Five of hydrogen's harmonic wavenumbers in crystalline ZnO and In₂O₃ were 5.3% from measured ones in r²SCAN (root mean square, with the stretches' anharmonicity taken out), which just misses our bar of 5%. HSE06's gap of amorphous InGaZnO₄ is 21% under measured ones, and DD-PBE0's and HISS's are 8 to 9% over.", "cell": {"atoms": "In30 Sn10 Zn20 O85", "side_Å": 12.25, "film's_density_g/cm³": 6.55}, "site": "cell 4, site 136, an O that was chosen at random, apart from its cell's others", "cell's_gap_eV": {"r²SCAN": 1.01, "HSE06": 2.08, "DD-PBE0": 2.78, "HISS": 2.96, "HSE06, relaxed": 2.17}, "calculated_static_permittivity_in_the_correction": 14.7, "charges": [{"charge": "+1", "starting_structures": "58, of which 12 went to another place or bonding", "hydrogen_is": "a hydroxyl", "hydrogen": [{"nearest_O_Å": 0.978, "next_O_Å": 2.09, "between_those_O_Å": 2.9, "nearest_O's_metals": "In at 2.16 Å (5 O), In at 2.36 Å (6 O)", "Bader_charge_e": 0.6}], "from_the_chosen_site_Å": 2.7, "film's_change": {"furthest_move": "In by 0.74 Å", "move_over_0.5_Å": "2 In, 2 Zn and 1 O", "bonds_broken": "1 In–O and 1 Zn–O", "bonds_made": "1 In–O and 1 Zn–O"}, "atoms_within_3.5_Å_xyz": "H 0.00 0.00 0.00; O 0.73 -0.33 0.55; O -0.66 1.78 -0.86; In 0.68 1.00 2.25; O -2.58 -0.45 -0.28; Zn -0.01 1.06 -2.48; In 0.92 -2.67 0.32; O -0.59 -2.56 -1.10; O 1.48 -0.28 -2.67; In 2.84 0.04 -1.17; O -1.27 -0.43 -2.96; In -2.14 -2.48 0.49; Zn 0.33 3.32 -0.20; O 1.36 2.79 1.38", "H's_wavenumbers_cm⁻¹": [3541, 1001, 724], "formation_energy_eV": {"r²SCAN": -1.3, "HSE06": -1.19, "DD-PBE0": -0.88, "HISS": -0.85, "HSE06, relaxed": -1.14}, "of_which_the_images'_correction_in_r²SCAN_eV": 0.09}, {"charge": "0", "searched_without": "any start from the hydroxyl beside trapped electrons, which with one electron may be a form too, and the lowest", "starting_structures": "2, of which 2 gave electrons to the conduction band", "no_form": "r²SCAN found none here, and the hybrids weren't tried."}, {"charge": "−1", "searched_as": "H⁻ on metal", "starting_structures": "45, of which 19 gave electrons to the conduction band and 2 went to another place or bonding", "hydrogen_is": "H on metal", "hydrogen": [{"nearest_O_Å": 2.488, "its_metals": "Sn at 1.86 Å (5 O), In at 2.07 Å (4 O)", "Bader_charge_e": -0.42}], "from_the_chosen_site_Å": 2.47, "film's_change": {"furthest_move": "Sn by 0.26 Å"}, "atoms_within_3.5_Å_xyz": "H 0.00 0.00 0.00; Sn -1.83 -0.28 -0.05; In 1.97 -0.01 0.63; O 0.72 -0.33 2.36; O 0.23 2.31 1.09; O -1.27 -1.30 -1.81; O 0.47 1.05 -2.39; O -1.41 -2.17 0.77; O -2.19 1.62 -0.85; O -2.23 0.43 1.86; O 2.56 -1.17 -1.03; Zn 1.45 2.33 -1.39; Zn -0.36 -2.06 2.33; In -0.56 1.37 2.86; O 2.68 1.89 0.02; In -0.70 -3.22 -0.96", "H's_wavenumbers_cm⁻¹": [1377, 830, 705], "highest_filled_Kohn–Sham_level_with_over_8%_on_H,_where_near_or_over_the_valence_edge_eV": {"r²SCAN": -0.81, "HSE06": -1.7, "DD-PBE0": -2.38, "HISS": -2.5, "HSE06, relaxed": -1.74}, "formation_energy_eV": {"r²SCAN": 1.19, "HSE06": 1.1, "DD-PBE0": 0.79, "HISS": 0.71, "HSE06, relaxed": 1.06}, "of_which_the_images'_correction_in_r²SCAN_eV": 0.11, "to_add_for_a_free_energy_eV": {"for its H, against 0.05 bar of H₂": {"100 °C": 0.3, "250 °C": 0.42}}}, {"charge": "−1", "searched_as": "a hydroxyl beside two trapped electrons", "starting_structures": "126, of which 89 gave electrons to the conduction band, 1 went to another place or bonding and 11 trapped their charge elsewhere in the film", "hydrogen_is": "a hydroxyl", "hydrogen": [{"nearest_O_Å": 0.999, "next_O_Å": 1.66, "between_those_O_Å": 2.63, "nearest_O's_metals": "In at 2.08 Å (4 O), Sn at 2.12 Å (6 O)", "Bader_charge_e": 0.62}], "trapped_electrons": {"of_the_highest_filled_level": "Zn with 2 O has 22% (and gains 0.61 e), In with 4 O has 14% (and gains 0.47 e)", "closest_of_those_metals": "Zn–In at 2.67 Å, against 3.51 in the perfect film"}, "from_the_chosen_site_Å": 2.22, "film's_change": {"furthest_move": "O by 2.29 Å", "move_over_0.5_Å": "5 O, 4 Zn and 4 In", "bonds_broken": "6 In–O and 5 Zn–O", "bonds_made": "3 In–O, 1 Sn–O and 2 Zn–O"}, "atoms_within_3.5_Å_xyz": "H 0.00 0.00 0.00; O -0.12 -0.28 0.95; O 0.27 0.89 -1.37; In 1.92 -0.11 1.35; O -1.66 -1.45 -0.83; Sn -2.22 -0.48 0.94; O 2.28 -1.30 -0.27; O -2.39 1.45 0.14; Zn 1.31 2.45 -0.87; Sn -1.44 1.95 -1.63; Zn 1.08 -0.06 -2.78; O 2.42 1.78 0.63; O 0.07 2.28 2.15; O -1.80 -2.33 1.74; O -0.36 3.39 -0.46", "H's_wavenumbers_cm⁻¹": [3064, 1402, 703], "trapped_electrons'_Kohn–Sham_level_eV": {"r²SCAN": -0.13, "HSE06": -0.65, "DD-PBE0": -1.31, "HISS": -1.14, "HSE06, relaxed": -0.71}, "formation_energy_eV": {"r²SCAN": 0.98, "HSE06": 0.65, "DD-PBE0": 0.34, "HISS": 0.17, "HSE06, relaxed": 0.58}, "of_which_the_images'_correction_in_r²SCAN_eV": 0.09, "relaxed_at_+1,_in_r²SCAN_at_the_lower_cutoff": {"over_the_form_given_at_+1_eV": 0.92, "film's_furthest_atom_from_its_first_place_Å": 2.2}}], "level_(+1/−1)_from_the_conduction_edge_eV": {"r²SCAN": 1.14, "HSE06": 0.92, "DD-PBE0": 0.61, "HISS": 0.51, "HSE06, relaxed": 0.86}, "that_level_with_each_form_at_−1_eV": {"searched as H⁻ on metal": {"r²SCAN": 1.24, "HSE06": 1.15, "DD-PBE0": 0.84, "HISS": 0.78, "HSE06, relaxed": 1.1}, "searched as a hydroxyl beside two trapped electrons": {"r²SCAN": 1.14, "HSE06": 0.92, "DD-PBE0": 0.61, "HISS": 0.51, "HSE06, relaxed": 0.86}}, "stable_charge_at_the_conduction_edge,_before_any_hop": {"r²SCAN": "+1", "HSE06": "+1", "DD-PBE0": "+1", "HISS": "+1", "HSE06, relaxed": "+1"}, "those_methods_agree_on_it": true, "notes": ["At charge +1, the film doesn't go back once the defect is undone, but in r²SCAN stays 0.09 eV over where it began.", "In the second form at −1, in r²SCAN, the highest filled level lies over the conduction edge or within 0.3 eV of it, so in a larger cell the band may take its electrons.", "In the second form at −1, a start whose charge was trapped further off, and so doesn't count as this defect's, lay 0.7 eV lower in the search.", "In the second form at −1, the film doesn't go back once the defect is undone, but in r²SCAN stays 0.09 eV over where it began."], "note_on_the_runs": "A run of rough relaxations has up to four, with the time of all and the steps of the longest.", "run_times": ["rough r²SCAN relaxations of a search, in our DFT code, 66 runs (145 to 146 atoms): 50 to 1,644 s each on 4 vCPUs (AMD EPYC, Intel Xeon).", "relaxations with a learned potential, and not DFT, 2 runs (146 atoms): 6 s each on one shared H100.", "r²SCAN relaxation and single point, in our DFT code, 6 runs (145 to 146 atoms): 116 to 539 s each on 8 vCPUs (AMD EPYC, Intel Xeon).", "single points in HSE06, DD-PBE0, HISS, with the search for lower states, in our DFT code, 4 runs (145 to 146 atoms): 35 to 57 s each on one H100.", "HSE06 relaxation and single point, in our DFT code, 4 runs (145 to 146 atoms): 21 to 22 s each on one H100.", "r²SCAN force constants by finite differences, in our DFT code, 3 runs (146 atoms): 595 to 1,174 s each on 8 vCPUs (Intel Xeon).", "the molecule H₂ in each method, in our DFT code (2 atoms): 128 s on 8 vCPUs (AMD EPYC).", "single points in r²SCAN, HSE06, DD-PBE0, HISS, with the search for lower states, in our DFT code (145 atoms): 108 s on one H100.", "single points in HSE06, with the search for lower states, in our DFT code (145 atoms): 38 s on one H100."]}